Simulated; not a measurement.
{"title": "The residual resistivity of Ni2Al3 (D513) with C on sites of Ni, 6.0 for each 100 of all its sites, which is 15% of its Ni sites", "composition, at.%": {"Al": 60.0, "Ni": 34.0, "C": 6.0}, "the perfect crystal": "Ni2Al3 (D513), P-3m1 (164)", "series": ["The residual resistivity of Ni2Al3 (D513) with C on sites of Ni", "The residual resistivity of Ni2Al3 (D513) with defects, about 6 for each 100 of all the crystal's sites", "The residual resistivity of aluminides with C on sites of the other element, about 6 for each 100 of all the crystal's sites"], "method": "The Kubo–Greenwood formula, summed by our own script on the levels and velocities of plane-wave PAW DFT in VASP 6.6.1, in r²SCAN, PBEsol and LDA, all on structures that PBEsol relaxed at 520 eV on 2×2×2 k-points. Each method has one self-consistent run on each cell, on 8 other inequivalent k-points, at 400 eV, with a Gaussian smearing of 0.1 eV and the PBE PAW datasets C, Al and Ni. These cells have no spin, since PBEsol, begun with parallel moments, had kept none over 0.15 μB by the end of its relaxation, though its iterations can lose weak ones. A periodic cell conducts perfectly by itself, so each one's conductivity, as a mean over directions, was summed with an added scattering rate η of 0.1 to 0.5 eV (a Lorentzian's half width), and fitted to 1/(ρ + aη) + cη. The result is the cells' mean ρ, and the extrapolation is our own. The atoms are at rest, so it leaves out phonons, as well as grain boundaries, surfaces, spin–orbit coupling and localisation beyond the cell.", "structures found by": "Three supercells of different shapes each had 120 Al and 80 Ni sites. In each, 12 random Ni atoms were replaced by C. Each cell was shaken and relaxed on the learned potential PET-MAD, and PBEsol then relaxed its atoms and its cell. The disorder is frozen in, and wasn't annealed. We didn't calculate whether the crystal would hold so much, or would hold it in this form, so a real film may instead have other defects, clusters or a second phase.", "our tests": "We compared about 680 of our results with about 3 defects for each 100 sites, in PBEsol, with the dilute limit by another method and program, which they needn't match exactly. In hosts with ample carriers, about 530 defects with no spin gave a median of 0.99 times that limit, with four fifths between 0.78 and 1.22 times, and all between 0.3 and 2.5. Another 70 weak scatterers, whose limit is under 5 µΩ·cm, gave 0.8 to 2.3 times, and 34 that were run with spin 0.2 to 1.9. In semimetals and other hosts with few carriers, 46 gave 0.1 to 3.3 times. That leaves out the cases that we call unresolved and ten whose guests lay in another place, and no larger amount was compared. The functionals share these errors, so their spread is no bound on them.", "lab check": "This method narrowly passed its lab check on crystals. r²SCAN (or PBEsol, for three with moments) was off by a factor of 1.32 on average, where our limit for passing is 1.35, against the measured residual resistivities of 21 crystals with 2 to 26% of vacancies or solutes. It gave 0.6 to 1.3 times the measured value, but 3.5 times for one nitride whose perfect crystal is unstable. It put in the right order all ten pairs that differ only in amount, and whose measured values differ by over 20%. None had interstitials or exchanged atoms, and none was of NiAl, TiN, Ru, Mo, Rh or Ir.", "doubts": ["Some of these results are doubtful; see the notes after them."], "results": {"r²SCAN": {"the residual resistivity, in µΩ·cm": 122, "the same from each cell alone, µΩ·cm": [119, 119, 127], "the same from η of 0.2 to 0.6 eV, µΩ·cm": 125, "the same for the perfect crystal, which should give zero, µΩ·cm": 0.9, "states at the Fermi level, per eV and atom": 0.28, "the perfect crystal's states there": 0.25}, "PBEsol": {"the residual resistivity, in µΩ·cm": 115, "the same from each cell alone, µΩ·cm": [112, 114, 119], "the same from η of 0.2 to 0.6 eV, µΩ·cm": 118, "the same for the perfect crystal, which should give zero, µΩ·cm": 1.0, "states at the Fermi level, per eV and atom": 0.3, "the perfect crystal's states there": 0.28}, "LDA": {"the residual resistivity, in µΩ·cm": 114, "the same from each cell alone, µΩ·cm": [111, 113, 118], "the same from η of 0.2 to 0.6 eV, µΩ·cm": 118, "the same for the perfect crystal, which should give zero, µΩ·cm": 1.0, "states at the Fermi level, per eV and atom": 0.3, "the perfect crystal's states there": 0.28}}, "the methods' range, as % of their mean": 7, "the resistivity over the number of defects for each 100 of all the sites, µΩ·cm": {"r²SCAN": 20, "PBEsol": 19, "LDA": 19}, "each element's rough share of the states at the Fermi level within the atoms' spheres, in r²SCAN, %": {"Al": 18, "Ni": 76, "C": 6}, "the relaxed cells, in PBEsol": {"density, g/cm³": 4.59, "the perfect crystal's density, g/cm³": 4.89, "swelling over the perfect crystal with as many sites, % by volume (unsure by 0.5 points or more)": -1.1, "the largest principal strain of any cell against the perfect crystal, at equal volumes, % (unsure by up to 2 points)": 3.7, "rms move of the atoms from their sites, Å": 0.29, "shortest and typical distance from an atom of the first element to the nearest of the second, Å": {"C–C": [3.06, 3.2], "C–Ni": [2.06, 3.24], "C–Al": [1.95, 2.01], "Ni–Ni": [2.55, 2.65], "Ni–Al": [2.29, 2.38], "Al–Al": [2.55, 2.69]}}, "the first cell": {"vectors, Å": [[-5.916, 10.238, 5.035], [11.746, 6.752, 0.052], [-1.996, 3.335, -14.966]], "atoms, Å": [["C", -2.26, 6.07, -8.5], ["C", -2.39, 7.67, -11.24], ["C", -3.78, 8.93, -8.47], ["C", 2.2, 7.63, -11.4], ["C", 1.71, 7.94, -1.49], ["C", -0.2, 11.24, -1.57], ["C", 2.19, 5.69, -8.53], ["C", 4.28, 4.5, -6.37], ["C", 3.93, 9.22, -13.49], ["C", 4.05, 9.12, -3.23], ["C", 2.12, 12.39, -3.33], ["C", 5.5, 5.61, -3.59], ["Al", 5.78, 16.96, 5.05], ["Al", -2.15, 5.6, -11.9], ["Al", -0.07, 4.44, -13.28], ["Al", -1.99, 3.45, -10.13], ["Al", -1.97, 5.66, -6.57], ["Al", 0.25, 4.72, -8.34], ["Al", 9.73, 10.15, -4.89], ["Al", -1.96, 5.71, -1.73], ["Al", 0.01, 4.55, -3.19], ["Al", 9.76, 10.18, 0.01], ["Al", -4.0, 8.93, -11.82], ["Al", -1.96, 7.93, -13.23], ["Al", -3.72, 6.94, -9.84], ["Al", -4.0, 9.04, -6.47], ["Al", -2.07, 7.99, -7.86], ["Al", 7.76, 13.52, -4.78], ["Al", -3.92, 9.16, -1.7], ["Al", -1.92, 8.0, -3.11], ["Al", -3.91, 6.85, -0.05], ["Al", -3.93, 9.09, 3.24], ["Al", -2.0, 7.91, 1.76], ["Al", -5.86, 10.12, -10.12], ["Al", -5.91, 12.41, -6.75], ["Al", -3.99, 11.06, -8.26], ["Al", -5.95, 10.24, -4.85], ["Al", 0.01, 2.35, -6.77], ["Al", -3.92, 11.49, -3.19], ["Al", -5.9, 10.26, -0.04], ["Al", -0.05, 2.26, -1.78], ["Al", -4.01, 11.33, 1.77], ["Al", 1.98, 3.42, -4.83], ["Al", 1.98, 5.89, -1.67], ["Al", 3.77, 4.52, -3.06], ["Al", 1.9, 3.33, 0.02], ["Al", 0.41, 8.71, -11.52], ["Al", 2.29, 7.79, -13.36], ["Al", -0.88, 6.77, -9.92], ["Al", 0.01, 8.97, -6.68], ["Al", 1.83, 7.69, -8.2], ["Al", 0.0, 6.81, -4.86], ["Al", 0.13, 9.19, -1.81], ["Al", 2.25, 8.09, -3.44], ["Al", 0.25, 6.98, -0.11], ["Al", 0.07, 9.0, 3.31], ["Al", 1.96, 7.72, 1.9], ["Al", -2.19, 9.68, -9.97], ["Al", -2.1, 12.4, -6.8], ["Al", -0.11, 11.24, -8.19], ["Al", -1.98, 10.23, -4.86], ["Al", -1.81, 12.58, -1.76], ["Al", 0.24, 11.46, -3.51], ["Al", -1.66, 10.41, -0.23], ["Al", -2.06, 12.43, 3.3], ["Al", -0.1, 11.4, 1.84], ["Al", -3.99, 13.5, -9.91], ["Al", 1.82, 5.67, -11.8], ["Al", -2.06, 14.69, -8.25], ["Al", -3.97, 13.74, -5.1], ["Al", 2.19, 5.46, -6.55], ["Al", -2.0, 14.76, -3.37], ["Al", -0.05, 13.57, 4.77], ["Al", 3.76, 8.97, -11.49], ["Al", 5.61, 7.93, -13.25], ["Al", 3.54, 6.7, -10.0], ["Al", 3.9, 8.9, -6.71], ["Al", 5.87, 7.83, -8.27], ["Al", 4.19, 6.32, -5.09], ["Al", 3.51, 8.92, -1.3], ["Al", 5.66, 7.77, -3.21], ["Al", 4.1, 6.68, 0.36], ["Al", 1.85, 12.31, -11.57], ["Al", 3.93, 11.23, -13.04], ["Al", 1.92, 10.07, -9.62], ["Al", 1.95, 12.45, -6.75], ["Al", 3.95, 11.3, -8.18], ["Al", 2.01, 10.19, -5.24], ["Al", 1.6, 12.23, -1.37], ["Al", 3.75, 11.18, -2.98], ["Al", 1.91, 10.18, 0.59], ["Al", 1.94, 12.42, 3.3], ["Al", 3.97, 11.33, 1.93], ["Al", -0.08, 13.47, -9.89], ["Al", -0.07, 15.93, -6.78], ["Al", 1.9, 14.72, -8.19], ["Al", 0.0, 13.57, -5.25], ["Al", 5.99, 5.56, -6.95], ["Al", 1.88, 14.46, -3.22], ["Al", -0.27, 14.06, 0.19], ["Al", 5.74, 5.66, -1.58], ["Al", 1.77, 14.88, 1.81], ["Al", 7.75, 6.7, -5.11], ["Al", 7.74, 8.97, -1.75], ["Al", 9.71, 7.87, -3.24], ["Al", 7.59, 6.7, 0.09], ["Al", 5.86, 12.41, -11.69], ["Al", 7.68, 11.19, -13.25], ["Al", 5.84, 10.14, -9.93], ["Al", 5.92, 12.48, -6.71], ["Al", 7.94, 11.41, -8.24], ["Al", 5.5, 9.95, -4.63], ["Al", 5.77, 12.41, -1.67], ["Al", 7.75, 11.24, -3.17], ["Al", 5.8, 10.22, 0.08], ["Al", 5.87, 12.48, 3.3], ["Al", 7.81, 11.31, 1.74], ["Al", 3.88, 13.52, -9.9], ["Al", 3.93, 15.81, -6.69], ["Al", 6.0, 14.76, -8.21], ["Al", 3.62, 13.34, -4.74], ["Al", 3.83, 15.83, -1.73], ["Al", 5.8, 14.66, -3.14], ["Al", 3.86, 13.57, 0.08], ["Al", 3.86, 15.86, 3.27], ["Al", 5.85, 14.76, 1.78], ["Al", 1.9, 16.93, -9.9], ["Al", 7.72, 8.92, -11.74], ["Al", 3.82, 18.06, -8.18], ["Al", 1.9, 16.99, -4.91], ["Al", 7.84, 9.09, -6.75], ["Al", 3.87, 18.14, -3.18], ["Ni", -0.07, 2.25, 0.66], ["Ni", -0.1, 4.58, -10.85], ["Ni", 0.06, 4.56, -5.72], ["Ni", -1.97, 5.66, -4.16], ["Ni", 0.04, 4.62, -0.71], ["Ni", -1.91, 5.72, 0.69], ["Ni", -1.98, 7.95, -5.49], ["Ni", -3.95, 9.1, -4.1], ["Ni", -1.86, 8.04, -0.68], ["Ni", -3.87, 9.14, 0.72], ["Ni", -3.91, 11.25, -10.79], ["Ni", -5.93, 12.34, -9.25], ["Ni", -3.99, 11.34, -5.66], ["Ni", -5.92, 12.64, -4.24], ["Ni", -3.83, 11.46, -0.7], ["Ni", -0.04, 2.27, -4.26], ["Ni", -3.99, 11.31, 4.27], ["Ni", 1.99, 5.73, -4.16], ["Ni", 3.78, 4.5, -0.72], ["Ni", 2.08, 5.53, 0.92], ["Ni", -0.11, 8.92, -9.07], ["Ni", 2.01, 7.74, -5.74], ["Ni", 0.1, 9.12, -4.3], ["Ni", -0.07, 9.05, 0.95], ["Ni", -0.08, 11.02, -10.6], ["Ni", -2.06, 12.24, -9.24], ["Ni", -0.09, 11.27, -5.83], ["Ni", -1.97, 12.56, -4.34], ["Ni", -2.03, 12.5, 0.91], ["Ni", -2.03, 14.6, -10.68], ["Ni", 1.93, 5.57, -14.3], ["Ni", -1.98, 14.71, -5.87], ["Ni", 5.76, 7.84, -10.68], ["Ni", 3.94, 8.98, -9.1], ["Ni", 5.9, 7.87, -5.87], ["Ni", 5.74, 7.99, -0.72], ["Ni", 3.98, 9.01, 1.01], ["Ni", 3.84, 11.23, -10.57], ["Ni", 1.91, 12.41, -9.16], ["Ni", 4.0, 11.29, -5.84], ["Ni", 3.74, 11.27, -0.46], ["Ni", 1.84, 12.63, 0.93], ["Ni", 1.9, 14.65, -10.62], ["Ni", -0.12, 15.86, -9.22], ["Ni", 1.94, 14.78, -5.77], ["Ni", -0.08, 15.8, -4.35], ["Ni", 1.88, 14.63, -0.71], ["Ni", 1.93, 14.72, 4.21], ["Ni", 7.66, 8.94, -4.25], ["Ni", 9.69, 7.87, -0.73], ["Ni", 7.76, 9.02, 0.73], ["Ni", 7.74, 11.22, -10.77], ["Ni", 5.96, 12.48, -9.22], ["Ni", 7.72, 11.24, -5.62], ["Ni", 5.72, 12.33, -4.19], ["Ni", 7.77, 11.29, -0.72], ["Ni", 5.85, 12.48, 0.8], ["Ni", 5.81, 14.61, -10.74], ["Ni", 3.94, 15.8, -9.19], ["Ni", 5.77, 14.65, -5.59], ["Ni", 3.82, 15.74, -4.2], ["Ni", 5.81, 14.71, -0.68], ["Ni", 3.8, 15.86, 0.76], ["Ni", 3.84, 18.06, -10.68], ["Ni", 7.67, 8.95, -14.24], ["Ni", 3.86, 18.1, -5.67], ["Ni", 7.84, 9.07, -9.23], ["Ni", 9.78, 7.9, -5.73]]}, "notes_on_the_results": {"doubts": ["In the relaxation up to 16 of a cell's atoms on sites moved by over 0.6 Å, so many of its defects may have changed their form, and the name says only how they began.", "A cell changed its shape by 4%, which a film's surroundings might not allow."]}, "run_times": ["relaxations with the learned potential PET-MAD, and not DFT, 4 runs (200 atoms): 23 to 156 s each on 4 vCPUs (AMD EPYC, Intel Xeon).", "PBEsol test for moments, in VASP, 4 runs (200 atoms): 869 to 1,740 s each on 32 vCPUs (AMD EPYC, Intel Xeon).", "PBEsol relaxation, in VASP, 5 runs (200 atoms): 427 to 3,292 s each on 32 vCPUs (AMD EPYC, Intel Xeon).", "r²SCAN single point with optical matrix elements, in VASP, 6 runs (200 atoms): 2,113 to 3,217 s each on 32 vCPUs (AMD EPYC, Intel Xeon).", "PBEsol single point with optical matrix elements, in VASP, 6 runs (200 atoms): 1,249 to 2,508 s each on 32 vCPUs (AMD EPYC).", "LDA single point with optical matrix elements, in VASP, 6 runs (200 atoms): 1,073 to 1,762 s each on 32 vCPUs (AMD EPYC, Intel Xeon)."]}